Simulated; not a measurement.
{"formula": "Ag3Au12In", "space_group": "P-6m2", "property": "plasma frequency and Fermi velocity", "method": {"name": "r²SCAN", "program": "The DFT code and BoltzTraP2 26.3.1", "known_error": "In our tests on 28 metals, its plasma frequencies missed the measured ones by 13% in the median and were mostly too high, most of all in the magnets Fe and FeSn, at 1.7 and 2.6 times the measured."}, "notes": ["BoltzTraP2 interpolated the bands from 7480 irreducible k-points. The sums over the Fermi surface are at 300 K, without spin–orbit coupling. The plasma frequency is Drude's, unscreened. All electrons are taken to have one mean free path λ, which isn't calculated. Correlations that make electrons heavier are left out."], "structure": {"cell": {"a": 5.805, "c": 9.694}, "sites": [["Ag", "1a", 0, 0, 0], ["Ag", "2h", "1/3", "2/3", 0.248], ["Au", "3j", 0.5, 0.5, 0], ["Au", "3k", 0.1667, 0.8333, 0.5], ["Au", "6n", 0.8337, 0.1663, 0.2476], ["In", "1f", "2/3", "1/3", 0.5]], "relaxed_in": "r²SCAN", "starting_structure": "a calculated one, made by putting other elements into a structure from the Materials Project or the Crystallography Open Database and relaxing it with the learned potential PET-OMat"}, "values": {"plasma_frequency_eV": 6.72, "rms_fermi_velocity_1e5_m_per_s": 10.3, "resistivity_times_mean_free_path_1e-16_ohm_m2": 11.8, "lowest_plasma_frequency_eV": 6.72, "highest_plasma_frequency_eV": 6.73, "resistivity_times_mean_free_path_along_best_axis_1e-16_ohm_m2": 11.5, "resistivity_times_mean_free_path_along_worst_axis_1e-16_ohm_m2": 12.0}, "ground_state": {"method": "r²SCAN", "program": "dft", "energy_above_hull_meV_per_atom": 6, "magnetic_order": "none"}, "notes_on_the_results": {"notes": ["The plasma frequency is 6.72 eV in the ab plane and 6.73 along c, with a root mean square of 6.72. On their own k-mesh, these sums have 0.29 states per eV and atom at the Fermi level.", "The resistivity times λ is 12.0 × 10⁻¹⁶ Ω m² in the ab plane and 11.5 along c, with a harmonic mean of 11.8."]}, "run_times": {"this_property": ["r²SCAN single point with band energies, 30 runs (16 atoms, 196 k-points): from 20 s (bands at 76 k-points) to 4.4 min (bands at 575 k-points) on 16 vCPUs, summing to 65 min.", "BoltzTraP2, band interpolation and Boltzmann transport, 6 runs (16 atoms, 5 bands): from 9 s (30 irreducible k-points) to 88 s (2,688 irreducible k-points) on 4 vCPUs (AMD EPYC), summing to 2.7 min.", "BoltzTraP2, band interpolation and Boltzmann transport (16 atoms, 5 bands, 7,480 irreducible k-points): 6.5 min on 32 vCPUs (Intel Xeon).", "Together these used 21 vCPU-hours."]}}